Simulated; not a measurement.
{"capacitor": "A film of wurtzite Ga₀.₆₇Sc₀.₃₃N (0001), 8 cation planes thick, at the polar bulk's lattice, between Ni-ended NiAl(001) electrodes", "model": "It's a periodic stack at 0 K, which starts as one domain with abrupt, coherent interfaces, though the search may move their outermost anions. One slab of the electrode joins the film's top to the next image's bottom, which shorts the capacitor. The cell's area is 85.2 Å², each plane has 9 of the film's cations, and the electrodes are strained onto it. The alloy is one ordered arrangement, with the same composition in every layer, and its rarer cations in zigzag chains of neighbours across the film, so its gap can differ from a random alloy's. Unless a change is named, the film starts stoichiometric, in whole bilayers. Polarisation is counted from the flat, layered form's, so it points to the metal-polar face.", "method": "Plane-wave PAW DFT in VASP 6.6.1 at 520 eV, with 2 irreducible k-points, Gaussian smearing of 0.15 eV and no spin. For each face the learned potential PET-MAD proposed structures, from a basin-hopping search of the registry and the outermost atoms' places, at one orientation of the electrode. Where it found several low ones, they were ranked by three DFT steps each, in a film of 6 cation planes whose middle was held as in the bulk. The whole stack's atoms and its third cell vector were then relaxed in r²SCAN+rVV10, with PET-MAD proposing the steps. Every other method is a single point on that structure. A barrier is the distance from the Fermi level to the film's band edge, extrapolated to its outermost cations along the straight line of the electrostatic potential at its middle's atoms, whose slope is the field. In a polar (001) fluorite that line is fitted with a tail from each face, which falls to 31% a plane, so its field is the one that the middle would have without the faces' distortions. r²SCAN+rVV10's edges are those of a crystal that repeats the film's middle, on a Γ-centred mesh and without spin–orbit coupling. Each other method's edges are those, moved by its difference from r²SCAN+rVV10 in the bulk. r²SCAN+rVV10, PBEsol, LDA and RPBE, whose gaps are too small, are each self-consistent in the whole stack. The values with HSE06's edges keep r²SCAN+rVV10's potential and Fermi level in the stack. The polarisation is the Berry phase of the crystal that repeats the middle, and the displacement field adds the electrons' response to the film's field, by PBEsol's optical permittivity. A layer's offset is null where it lacks a fifth or more of the bulk's anions. A contact is a pair within 1.2 times the sum of its covalent radii, and isn't a bond where anions lie between two metals.", "known_errors": "These ideal interfaces miss our marks against measured ones, which are rough, oxidised and full of defects. Our 52 barriers with HSE06's edges are a mean of 0.6 eV (28%) off, counting three that we couldn't calculate as wholly wrong, and their changes between electrodes 0.47 eV (94%), with 71% of signs right. In GaN the Fermi level always came out too near the valence band, by up to 1.2 eV. In our own tests, HSE06 in the whole stack differed from its edges alone by a mean of 0.15 eV, and by up to 0.7 (25%). An electrode twice as thick moved two stacks' barriers by up to 0.07 eV (3%), and Quantum ESPRESSO matched VASP's PBEsol barriers to a mean of 0.01 eV (under 1%). The barriers' changes on switching also miss our mark. Eight are a mean of 0.7 eV (130%) from measured ones, which is worse than guessing no change. SrRuO₃'s screening length on BaTiO₃ is 2.1 and 3.4 times two measured ones. An electrode twice as thick moved two stacks' changes by 0.05 eV (14 and 10%). Faces of nearly the same energy can have very different barriers, and the search can miss a lower one. Between HfO₂, Hf₀.₅Zr₀.₅O₂ and ZrO₂ on one electrode, beyond the usual shift between those films, 30% of the barriers differed by over 0.25 eV (14% of their mean), and the worst by 2.5 eV, which can reverse the change on switching. So such a difference may come from the face that was found, and not from the film or electrode.", "numerical_checks": "The relaxation took 7 DFT points, and left a largest force of 0.029 eV/Å. A single point with spin kept some moments, but changed the energy by under 0.005 eV a cell, which is too little to tell whether the stack is magnetic. A finer k-mesh moves PBEsol's barriers by up to 0.090 eV (2.9% of its gap), and the voltage across the film from -0.384 to -0.442 V (by 15%).", "the_film's_bulk": {"lattice": "stress-free", "atoms_in_its_cell": 12, "that_cell's_r²SCAN+rVV10_edges_A": [5.725, 5.725, 5.174], "angles_deg": [90.0, 90.0, 120.0], "gaps_eV": {"r²SCAN+rVV10": 3.49, "PBEsol": 3.05, "LDA": 3.09, "RPBE": 3.19, "HSE06": 4.32}, "the_polar_phase's_r²SCAN+rVV10_polarisation_across_the_film_uC_per_cm2": 114.9, "its_PBEsol_optical_permittivity": 6.32}, "the_electrodes": {"crystal": "CsCl-type NiAl", "face": "Ni-ended NiAl(001)", "r²SCAN+rVV10_bulk_a_b_c_A": [2.857, 2.857, 2.857], "principal_strains_to_fit_the_film_percent": [4.1, 0.2], "atomic_planes": 7, "atoms_in_its_first_plane": {"Ni": 10}}, "on_switching": {"about": "The downward state is the upward one inverted. Each polarity has its own lowest interfaces, so these include any change in their bonding or registry, which a real electrode may not follow. The effective screening length is ε₀ times the barrier's change over the displacement field's, and is negative where that bonding outweighs the imperfect screening.", "either_electrode": {"electron_barrier_with_the_polarisation_pointing_away_less_towards_it_eV": {"r²SCAN+rVV10": 0.41, "PBEsol": 0.38, "LDA": 0.4, "RPBE": 0.39, "the_methods_agree_in_sign": "yes", "PBEsol_on_a_finer_k-mesh": 0.44}, "r²SCAN+rVV10_effective_screening_length_A": 0.016}}, "polarised_upwards": {"outcome": "It stays polar, with 99% of the bulk's polarisation across its middle.", "between_the_outermost_cation_planes_A": 18.13, "barriers_at_the_bottom_and_top_eV": {"HSE06's edges on r²SCAN+rVV10's line-up": {"for_electrons": [2.34, 1.93], "for_holes": [1.97, 2.38]}, "r²SCAN+rVV10": {"for_electrons": [2.01, 1.6], "for_holes": [1.46, 1.87]}, "PBEsol": {"for_electrons": [1.72, 1.33], "for_holes": [1.32, 1.7]}, "LDA": {"for_electrons": [1.77, 1.38], "for_holes": [1.3, 1.7]}, "RPBE": {"for_electrons": [1.82, 1.42], "for_holes": [1.35, 1.74]}, "PBEsol_on_a_finer_k-mesh": {"for_electrons": [1.81, 1.36], "for_holes": [1.23, 1.67]}}, "upward_field_in_the_film_MV_per_cm": {"r²SCAN+rVV10": -2.3, "PBEsol": -2.1, "LDA": -2.2, "RPBE": -2.2}, "r²SCAN+rVV10_in_the_middle": {"upward_polarisation_of_its_structure_at_no_field_uC_per_cm2": 113.3, "upward_displacement_field_uC_per_cm2": 112.0, "strain_across_the_film_percent": -0.2}, "r²SCAN+rVV10_cation_planes_from_the_bottom": {"height_A": [0.0, 2.59, 5.17, 7.75, 10.33, 12.92, 15.51, 18.13], "cations'_offset_above_their_layer's_anions_A": [0.56, 0.57, 0.57, 0.57, 0.57, 0.57, 0.57, 0.61], "that_offset_in_the_bulk_A": [0.58, 0.58, 0.58, 0.58, 0.58, 0.58, 0.58, 0.58], "states_at_the_Fermi_level_per_eV_and_cation": [0.023, 0.0033, 0.00042, 9.5e-05, 0.00029, 0.0019, 0.019, 0.042], "cations'_mean_Bader_charge_e": [1.68, 1.69, 1.7, 1.7, 1.7, 1.7, 1.69, 1.43]}, "r²SCAN+rVV10_interfaces": {"bottom": {"outermost_cations_to_the_electrode's_first_plane_A": 2.36, "that_plane's_buckling_A": 0.16, "outermost_non-metals'_heights_beyond_those_cations_A": {"N": [0.43, 0.45, 0.46, 0.56, 0.58, 0.58, 0.58, 0.62, 0.77]}, "contacts_from_the_film_to_the_electrode": [{"pair": "N–Ni", "per_nm2": 11.7, "shortest_and_mean_A": [1.84, 1.94]}, {"pair": "Ga–Ni", "per_nm2": 5.9, "shortest_and_mean_A": [2.65, 2.74]}, {"pair": "Sc–Ni", "per_nm2": 9.4, "shortest_and_mean_A": [2.66, 2.98]}], "Bader_charge_of_the_electrode's_nearer_half_e_per_nm2": 2.93, "outermost_non-metals'_mean_Bader_charges_e": {"N": -1.55}, "search": "PET-MAD relaxed 192 structures, and DFT tried 3. In J/m² over the chosen one they had 0.00, 0.33, 0.29 in r²SCAN+rVV10, roughly, and 0.00, 0.31, 0.31 on PET-MAD."}, "top": {"outermost_cations_to_the_electrode's_first_plane_A": 1.93, "that_plane's_buckling_A": 0.31, "outermost_non-metals'_heights_beyond_those_cations_A": {"N": [-0.81, -0.71, -0.71, -0.69, -0.69, -0.56, -0.55, -0.41, -0.39]}, "contacts_from_the_film_to_the_electrode": [{"pair": "N–Ni", "per_nm2": 2.3, "shortest_and_mean_A": [2.21, 2.21]}, {"pair": "Ga–Ni", "per_nm2": 21.1, "shortest_and_mean_A": [2.41, 2.6]}, {"pair": "Sc–Ni", "per_nm2": 11.7, "shortest_and_mean_A": [2.58, 2.92]}, {"pair": "Sc–Al", "per_nm2": 1.2, "shortest_and_mean_A": [3.19, 3.19]}], "Bader_charge_of_the_electrode's_nearer_half_e_per_nm2": -2.16, "outermost_non-metals'_mean_Bader_charges_e": {"N": -1.64}, "search": "PET-MAD relaxed 192 structures, and DFT tried 4. In J/m² over the chosen one they had 0.00, 0.03, 0.27, 0.15 in r²SCAN+rVV10, roughly, and 0.00, 0.09, 0.24, 0.24 on PET-MAD."}}, "r²SCAN+rVV10_structure": {"formula": "Sc24N72Ga48Ni40Al30", "cell_A": [[5.725, 0.0, 0.0], [-2.862, 14.874, 0.0], [-1.455, 3.358, 30.557]], "only_these_atoms_are_printed": "those from 0.7 Å inside the outermost cations' planes to 3.7 Å outside", "atoms_x_y_z_A": "Al 3.22 3.53 -3.66; Al 3.21 9.30 -3.63; Al 0.33 9.32 -3.63; Al 0.34 12.30 -3.58; Al 3.20 12.31 -3.57; Al 0.34 0.49 -3.54; Al 3.19 0.51 -3.54; Ni -1.08 7.85 -2.42; Ni 1.71 5.06 -2.42; Ni 1.73 7.66 -2.40; Ni 4.64 1.97 -2.38; Ni -1.08 10.92 -2.37; Ni 4.67 4.94 -2.36; Ni 1.75 2.28 -2.36; Ni 1.77 13.68 -2.35; Ni 1.80 10.57 -2.27; Ni -1.06 13.97 -2.26; N 1.81 6.52 -0.77; N 1.81 3.03 -0.62; N -1.03 7.99 -0.58; N -0.99 11.46 -0.58; N 1.87 13.04 -0.58; N 4.67 1.63 -0.56; N 2.00 9.83 -0.46; N -0.89 4.81 -0.45; N -0.87 14.64 -0.43; Ga 2.85 8.09 -0.04; Sc 2.81 4.78 -0.02; Sc -0.03 9.71 -0.02; Ga 0.00 6.46 -0.01; Sc 2.83 14.79 0.00; Ga 2.85 1.47 0.01; Ga -0.02 3.14 0.02; Ga 2.91 11.51 0.03; Ga 0.05 12.99 0.04; N 0.15 2.96 17.44; N 3.01 1.66 17.44; N 2.88 11.47 17.57; N 2.88 8.02 17.58; N 2.80 14.64 17.72; N 2.81 4.85 17.73; Sc -0.82 14.77 17.98; Sc -0.81 4.72 17.99; Sc 1.76 9.75 18.00; Ga -0.93 8.10 18.07; Ga -0.93 11.39 18.07; Ga 1.93 3.12 18.23; Ga 4.79 1.49 18.23; Ga 1.80 12.97 18.28; Ga 1.80 6.52 18.29; Ni 3.13 8.14 19.91; Ni 3.13 11.39 19.91; Ni -2.71 14.42 19.91; Ni 3.01 5.08 19.92; Ni 0.33 2.36 20.12; Ni 0.33 8.13 20.13; Ni 0.33 11.40 20.13; Ni 3.19 2.26 20.13; Ni 0.38 5.21 20.22; Ni 0.37 14.31 20.22; Al -1.14 9.77 21.13; Al 1.75 9.77 21.19; Al -1.18 6.68 21.25; Al -1.18 12.84 21.26; Al 1.78 6.72 21.35; Al 1.78 12.81 21.35; Al 4.58 3.79 21.36; Al 1.71 0.84 21.37; Al 1.76 3.72 21.44; Al 4.62 0.90 21.45"}}, "run_times": ["r²SCAN+rVV10 relaxation of the film's bulk crystal in VASP (12 atoms): 2,626 s on 32 vCPUs (AMD EPYC).", "r²SCAN+rVV10, PBEsol, LDA, RPBE, TASK band edges of the film's bulk crystal in VASP (12 atoms): 239 s on 32 vCPUs (AMD EPYC).", "HSE06 band edges of the film's bulk crystal in VASP (12 atoms): 3,749 s on 32 vCPUs (AMD EPYC).", "r²SCAN+rVV10 Berry phases and PBEsol optical permittivity of the film's bulk crystal in VASP (12 atoms): 886 s on 32 vCPUs (AMD EPYC).", "r²SCAN+rVV10 relaxation of an electrode's bulk crystal in VASP (2 atoms): 205 s on 16 vCPUs (AMD EPYC).", "search for an interface's structure with the learned potential PET-MAD, 2 runs (142 atoms): 452 to 741 s each on 32 vCPUs (AMD EPYC, Intel Xeon).", "first relaxation of a capacitor with the learned potential PET-MAD, 7 runs (178 to 214 atoms): 18 to 27 s each on 8 vCPUs (AMD EPYC).", "r²SCAN+rVV10 relaxation of a capacitor in VASP, with steps from PET-MAD, 7 runs (178 to 214 atoms): 2,676 to 9,917 s each on 32 vCPUs (AMD EPYC, Intel Xeon).", "r²SCAN+rVV10 single point of a capacitor in VASP, with Bader charges by critic2 (214 atoms): 3,368 s on 32 vCPUs (AMD EPYC).", "PBEsol, LDA, RPBE single points of a capacitor in VASP (214 atoms): 3,313 s on 32 vCPUs (AMD EPYC).", "PBEsol single point of a capacitor in VASP (214 atoms): 2,461 s on 32 vCPUs (Intel Xeon).", "r²SCAN+rVV10 single point of a capacitor with spin in VASP (214 atoms): 6,919 s on 32 vCPUs (AMD EPYC).", "r²SCAN+rVV10 band edges and Berry phase of a crystal that repeats the film's middle in VASP (12 atoms): 76 s on 32 vCPUs (AMD EPYC)."]}